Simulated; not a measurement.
{"formula": "Sr2Mn(BO3)2", "space_group": "R-3m", "property": "band gap and magnetic moments under pressure", "method": {"name": "r²SCAN+U (U = 1.7 eV on Mn), from cells of slightly less and more volume with the shape and atoms relaxed, at 0 K", "program": "dft", "known_error": "In our tests of r²SCAN on nine mostly stiff crystals without moments, the gap's dE/d ln V was on average 1.0 eV from the measured one and its dE/dP 7 meV per GPa, though a soft crystal's error per GPa can be many times that, and those tests say nothing of a magnet's slopes."}, "notes": ["The remaining notes are on the crystal's structure and ground state.", "In our tests on oxides of divalent Mn or Ni, the gap in r²SCAN with a U was mostly too narrow, by up to 1.8 eV.", "r²SCAN+U can choose the wrong magnetic order, or give one to a crystal that really has none."], "caution": "Some of these results are doubtful; see the notes after them.", "structure": {"cell": {"a": 5.233, "c": 16.547}, "sites": [["Sr", "6c", 0, 0, 0.2174], ["Mn", "3a", 0, 0, 0], ["B", "6c", 0, 0, 0.4179], ["O", "18h", 0.1521, 0.8479, 0.5816]], "relaxed_in": "r²SCAN+U (U = 1.7 eV on Mn)", "starting_structure": "a calculated one from the Open Quantum Materials Database"}, "values": {"gap_slope_with_pressure_meV_per_GPa": null, "gap_slope_with_log_volume_eV": null, "least_direct_gap_slope_with_log_volume_eV": null, "log_moment_slope_with_log_volume": null, "hydrostatic_bulk_modulus_GPa": null}, "ground_state": {"method": "r²SCAN+U", "program": "dft", "energy_above_hull_meV_per_atom": 24, "band_gap_eV": 3.43, "magnetic_order": "antiferromagnetic"}, "notes_on_the_results": {"notes": ["Under pressure the cell has a strain that costs next to nothing, so no slope is given.", "A small strain leads to a lower energy, so the structure may be unstable, and these results are for it with its symmetry kept.", "The remaining notes are on the crystal's structure and ground state.", "The crystal lies 24 meV per atom above another structure of this formula, one from OQMD in space group C2/m."]}, "run_times": {"this_property": ["r²SCAN+U relaxation in a fixed cell, 5 runs (22 atoms, 150 k-points, spin-polarised): from 75 s (6 steps) to 1.8 min (10 steps) on 16 vCPUs (Intel Xeon), summing to 7.6 min."]}}